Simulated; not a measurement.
{"formula": "Y4AgGa12", "space_group": "Im-3m", "property": "optical response and colour of a metal", "method": {"name": "r²SCAN", "program": "dft", "known_error": "In our tests on 21 metals, its reflectance near 633 nm missed the measured one by 4 percentage points in the median, but by 19 to 28 in copper, TiN and AuAl₂, and in an earlier test by 38 in VN."}, "notes": ["The spectrum is that of independent particles, without local fields or spin–orbit coupling. The free electrons' damping isn't calculated, but taken as 0.1 eV. The transitions between bands are smeared by 0.1 eV, and their lifetimes, which would smooth peaks and dips, are left out.", "A reflectance is a flat surface's at normal incidence, and the colour is that of its mirror reflection in daylight. They and ε are means over polarisations. The film is free-standing and has that mean ε, and the sunlight is AM1.5G. The sphere is far smaller than the wavelength, and a value for a range is a mean over photon energy. The dip is the lowest clear local minimum from 390 to 750 nm, and its place is only rough.", "The lowest plasmon is taken as the first energy at which ε₁ rises through zero with an ε₂ under 2, or under 5 if that zero is sharp. The strongest peak of energy loss can lie far higher. Over 8 eV ε₁ often grazes zero, so the plasmon can be many eV wide, and another zero could have counted. Its energy hasn't been tested against measurement."], "structure": {"cell": {"a": 8.641}, "sites": [["Y", "8c", 0.25, 0.25, 0.25], ["Ag", "2a", 0, 0, 0], ["Ga", "12d", 0.25, 0, 0.5], ["Ga", "12e", 0.3067, 0, 0]], "relaxed_in": "r²SCAN", "starting_structure": "a calculated one from the Alexandria database"}, "values": {"unscreened_plasma_energy_of_free_electrons_eV": 4.21, "lowest_plasmon_eV": 14.01, "interband_onset_eV": null, "reflectance_percent": {"450 nm": 67, "550 nm": 66, "633 nm": 68, "650 nm": 68}, "permittivity_at_633_nm": {"ε1": -12, "ε2": 28}, "dip_in_reflectance": {"wavelength_nm": 580, "reflectance_percent": 64}, "interband_ε2": {"0.5 eV": 108, "0.75 eV": 70, "1 eV": 63, "1.25 eV": 46, "1.5 eV": 43, "2 eV": 27, "3 eV": 15, "5 eV": 6.9}, "plasmonic_quality_−ε1/ε2_at_633_nm": 0.42, "colour_CIELAB": {"L*": 85, "a*": 0, "b*": -1, "C*": 1}, "sunlight_absorbed_by_an_opaque_piece_percent": 30, "daylight_through_a_10_nm_film_percent": 14, "absorption_of_a_small_sphere_in_water_um2_per_um3": {"400 to 700 nm": 11, "700 to 1350 nm": 3.1}, "mean_interband_ε2_from_800_to_2500_nm": 61}, "ground_state": {"method": "r²SCAN", "program": "dft", "energy_above_hull_meV_per_atom": 14, "magnetic_order": "none"}, "notes_on_the_results": {"notes": ["With the transitions between bands, the lowest plasmon lies at 14.01 eV, where the mean ε₁ rises through zero and ε₂, with the free electrons' part, is 0.22.", "The mean ε₂ of the transitions between bands is already over 1 at 0.3 eV, the lowest energy that is looked at, so no onset is given. A clear window, in which it stays under 1 just above the plasmon, is looked for only where the plasmon lies under 5 eV.", "The absorption of a small sphere of it in water has no strong, clear peak between 0.5 and 5 eV, but rises to 76 μm² per μm³ by 5 eV. The sphere's plasmon needs ε₁ near −3.5 and a small ε₂."]}, "run_times": {"this_property": ["r²SCAN single point with independent-particle optics (17 atoms, 6×6×6 k-mesh, 225 bands, k·p interpolation between the k-points): 1.9 min on 4 vCPUs (AMD EPYC)."]}}